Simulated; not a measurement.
{"property": "adsorption energy", "adsorbate": "H2Se", "adsorbate_name": "hydrogen selenide", "adsorbate_formula": "H2Se", "surface": "bare NiAl(110)", "series": ["Adsorption of the hydrides of Ge, As, Se and Br on bare NiAl(110), changing the element", "Adsorption of the hydrides of group 16 on bare NiAl(110), changing the element", "Adsorption of H2Se on bare silicides and aluminides, changing the compound"], "definition": "The energy of the slab with one adsorbate, less those of the relaxed clean slab and the free adsorbate, so that a negative one means binding. It has no zero-point, thermal or spin–orbit term.", "method": "Plane-wave PAW DFT, with a dipole correction and Gaussian smearing of 0.2 eV, extrapolated to none. r²SCAN+rVV10 relaxed the slabs at a cutoff of 570 eV with a shifted 2×2 mesh, and their energies are single points with a Γ-centred 3×3 mesh. rev-vdW-DF2, vdW-DF2 and RPBE each relaxed the lowest structure and its references again, with no search of its own (so a looser form may be lower in it) and with the slab scaled to its own lattice, at 510 eV (570 for vdW-DF2). The free adsorbate is in a box, at Γ with 0.01 eV of smearing. The DFT code's cutoffs are the middle of a smooth edge, and its single points have its search for lower electronic states. The slab's runs have no spin.", "slab": "The slab was cut from the bulk crystal, with 4 atomic layers. The lowest 2 are held at the bulk's places. Its cell has 32 Ni and 32 Al, and one adsorbate on one side, which is 1.08 per nm².", "search": "The learned potential PET-MAD with D3 and another learned potential proposed poses from 208 starts and 24 further moves. DFT took a few steps in 12 trials, and went on to relax 4. The search was for the whole molecule, and didn't look for its reactions, whose products may lie much lower. Starts were put in contact, so a barrier may lie between the gas and a structure here.", "known_errors": "Against 16 measured energies of NH₃ and small organic molecules on Cu, Ag, Au and Pt, r²SCAN+rVV10 failed our check. It missed them by 0.22 eV on average (31% of their mean), always binding too strongly, and changes between like cases by 0.22 eV (42%). The other methods' errors in the energies were 11% in rev-vdW-DF2, 34% in vdW-DF2 and 55% in RPBE (4 cases). None of those adsorbates had Se. Against the RPA on its own structures, on Cu, Ru, Mo and TiN, r²SCAN+rVV10 bound molecules more strongly by 0.42 eV on average (44%, in 38 cases), and atoms and radicals by 0.45 eV (12%, in 17). rev-vdW-DF2 did so by 21% and 13%. In 70 random cases, two searches that were at least as thorough as this one differed by over 0.05 eV in five (by up to 1.2 eV, or about 50%), and in a sixth only one of them found a minimum with the molecule whole. So a lower structure is missed in a few per cent or more. In 25 cases, 1.3 to 2 times the area moved the energy by 0.02 eV on average (1%), and 0.19 at most. On ten metallic faces two more held layers moved CO's and O's energies by 0.06 eV on average (2%), and by 0.13 at most.", "adsorption_energy_eV": {"r²SCAN+rVV10": -0.5, "rev-vdW-DF2": -0.43, "vdW-DF2": -0.23, "RPBE": -0.02}, "agreement": "The 4 functionals agree on the sign. They span 0.48 eV, or 96% of r²SCAN+rVV10's value.", "lower_product_from_another_start": {"about": "So in r²SCAN+rVV10 the whole adsorbate is at best metastable. The barrier to this wasn't calculated and may be high, and other products may lie lower.", "binding": "It is split into Se (bonded to the surface's Al and Ni) and 2 × H (bonded to the surface's Ni). Within the adsorbate 2 Se–H bonds opened.", "energy_from_the_same_zero_eV": {"r²SCAN+rVV10": -3.18, "rev-vdW-DF2": -2.77, "vdW-DF2": -1.77, "RPBE": -2.16}}, "in_r²SCAN+rVV10": {"geometry": {"about": "A bond here is a distance within 0.4 Å of the sum of two covalent radii, or 0.3 Å with H.", "binding": "Its Se is bonded to 1 Ni of the surface.", "bonds_to_the_surface": {"adsorbate Se (which had bonds to 2 H) to surface Ni": {"ang": [2.4], "bond_index_ICOBI": [0.26]}}, "height_of_its_lowest_Se_over_the_outermost_Al_and_Ni_ang": 2.52, "its_most_changed_bonds_free_and_adsorbed_ang": {"Se–H": [[1.463, 1.481], [1.463, 1.479]]}, "angles_free_and_adsorbed_deg": {"at its bonded Se": [[90.7], [90.7]]}, "largest_move_in_the_slab_but_for_H_ang": {"Ni": 0.22}, "shortest_distance_to_its_periodic_images_ang": 8.54}, "parts_of_the_energy_eV": {"straining_the_slab": 0.2, "straining_the_adsorbate": 0.01, "joining_the_two_in_those_shapes": -0.71}, "rVV10's_term_within_the_whole_eV": -0.2, "bader_charges_e": {"net_on_the_adsorbate's_atoms": 0.1, "at_its_closest_bonds_before_and_after": {"adsorbate Se (which had bonds to 2 H)": [0.15, 0.23], "surface Ni": [-1.81, -1.36]}}, "dipole_of_the_free_adsorbate_debye": 0.66, "work_function_clean_and_covered_eV": [4.87, 4.17], "d_band_centre_of_the_clean_site_from_the_fermi_level_eV": {"Ni": -1.65}, "vibrations": {"about": "Harmonic and unscaled. The slab is fixed but for atoms bonded to the adsorbate (unless 6.5 or more times as heavy as their partner), so some modes are partly the slab's. The zero-point change is with all of it fixed. The adsorbed list has only modes with over 12% of their kinetic energy on the adsorbate, so it may lack the Ni–Se stretching against the surface, in which mostly the slab's lighter atom moves. Modes against the surface are rough, and those under 100 cm⁻¹ aren't listed.", "free_per_cm": [2440, 2426, 1061], "adsorbed_per_cm": [2290, 2274, 1017, 521, 474, 187], "change_of_zero_point_energy_on_adsorption_eV": 0.06}, "other_relaxed_structures": [{"binding": "Its Se is bonded to 1 Al of the surface.", "closest_bonds": ["adsorbate Se (which had bonds to 2 H) to surface Al, 2.80 Å"], "energy_from_the_same_zero_eV": -0.4}], "structure": {"about": "In Å, from the slab's nearest atom, with z along the outward normal.", "cell_ang": [[11.43, 0.0, 0.0], [-5.715, 8.082, 0.0], [0.0, 0.0, 23.0]], "adsorbate": ["Se 0.00 -0.04 2.41", "H 1.09 0.83 2.88", "H -1.01 0.94 2.88"], "nearest_atoms_of_the_slab": ["Ni 0.00 0.00 0.00", "Al -1.47 2.02 -0.08", "Al 1.46 2.02 -0.08", "Al -1.46 -2.07 -0.07", "Al 1.46 -2.07 -0.06", "Ni 2.89 -0.03 -0.21", "Ni -2.89 -0.04 -0.21", "Al 4.29 2.00 -0.01", "Ni 0.00 4.00 -0.22", "Al -4.29 2.00 -0.01"]}}, "as_the_other_functionals_relaxed_it": {"rev-vdW-DF2": {"lattice_longer_by_percent": 0.8, "bond_from_its_Se_to_Ni_ang": 2.44}, "vdW-DF2": {"lattice_longer_by_percent": 2.8, "binding": "No atom of it is within bonding distance of the surface, and it has no ordinary hydrogen bond.", "distance_from_its_Se_to_Ni_ang": 3.94}, "RPBE": {"lattice_longer_by_percent": 2.1, "bond_from_its_Se_to_Ni_ang": 2.51}}, "orbital_levels_from_the_vacuum_eV": {"about": "An empty level within 1.2 eV of the vacuum is left out.", "r²SCAN+rVV10": {"free_adsorbate": {"highest_filled": -6.19}}}, "runs_below": "They are those on the slab with its adsorbate, and any that ran out of memory. The references' had like inputs, and are left out with their warnings. The first steps were stopped after six on purpose, which the DFT code can call a failure.", "run_times": ["relaxations with a learned potential, and not DFT (67 atoms): 18 s on one shared H100.", "search for poses with the learned potential PET-MAD-S 1.6.0 and D3 (67 atoms): 388 s on 16 vCPUs (Intel Xeon).", "r²SCAN+rVV10 first steps from several poses in the DFT code, 4 runs (67 atoms): 241 to 401 s each on 8 vCPUs (AMD EPYC, Intel Xeon).", "r²SCAN+rVV10 relaxation (67 atoms): 98 s on 8 vCPUs (AMD EPYC).", "r²SCAN+rVV10 forces at displaced structures, for vibrations, in the DFT code (67 atoms): 839 s on 8 vCPUs (AMD EPYC).", "r²SCAN+rVV10 single point, 3 runs (67 atoms): 195 to 871 s each on 8 vCPUs (AMD EPYC, Intel Xeon).", "rev-vdW-DF2 relaxation, 2 runs (67 atoms): 64 to 89 s each on 8 vCPUs (Intel Xeon).", "rev-vdW-DF2 single point, 2 runs (67 atoms): 39 to 73 s each on 8 vCPUs (AMD EPYC).", "vdW-DF2 relaxation, 2 runs (67 atoms): 91 to 293 s each on 8 vCPUs (AMD EPYC).", "vdW-DF2 single point, 2 runs (67 atoms): 68 to 108 s each on 8 vCPUs (AMD EPYC, Intel Xeon).", "RPBE relaxation, 2 runs (67 atoms): 56 to 59 s each on 8 vCPUs (AMD EPYC, Intel Xeon).", "RPBE single point, 2 runs (67 atoms): 65 to 136 s each on 8 vCPUs (Intel Xeon)."]}